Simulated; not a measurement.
{"formula": "BiVO4", "space_group": "Pbcn", "property": "surface energy and band edges", "of": {"face": "(0 1 0)", "termination": "2 O, with Bi at 0.93 Å beneath it as cut"}, "method": {"name": "r²SCAN on a slab, with HSE06 for the band edges that are marked so", "program": "dft", "known_error": "In our tests on ten faces, ionisation energies were on average 0.4 eV off in HSE06 and 0.8 in r²SCAN, and up to 1.1 and 1.7 too low (MgO), and seven faces' affinities 0.3 and 0.4 eV off on average, and up to 0.9 and 1.2; the surface energy is untested."}, "notes": ["The cut breaks 15.0 Bi–O (2.66 Å) bonds per nm², for the two new faces together.", "The slab is bare and stoichiometric. A learned potential (PET-OMat) chose its cut and starting positions, from which r²SCAN relaxed it, with its middle held. A reconstruction may have been missed.", "The remaining notes are on the crystal's structure and ground state.", "A real form can lie above another if it is made at high pressure or temperature. DFT can also misrank two forms, as r²SCAN puts rutile above anatase, and hcp Co above bcc.", "With spin–orbit coupling a gap in r²SCAN is usually too narrow, so it needn't be nearer the real one than the gap without."], "structure": {"cell": {"a": 5.023, "b": 11.979, "c": 5.307}, "sites": [["Bi", "4c", 0, 0.1148, 0.25], ["V", "4c", 0, 0.3935, 0.25], ["O", "8d", 0.1467, 0.3076, 0.0436], ["O", "8d", 0.2442, 0.0343, 0.9154]], "relaxed_in": "r²SCAN", "starting_structure": "a measured one from the Crystallography Open Database", "slab": {"atoms": 48, "thickness_A": 24.0, "surface_cell": {"a": 5.02, "b": 5.31, "gamma": 90.0}}}, "values": {"surface_energy_J_per_m2": 0.34, "ionisation_energy_eV": 7.64, "electron_affinity_eV": 4.85, "ionisation_energy_hse06_eV": 8.18, "electron_affinity_hse06_eV": 4.45, "gap_at_face_eV": 2.79, "tensile_surface_stress_averaged_over_directions_N_per_m": 0.6, "outer_atoms_move_out_from_slab_middle_A": {"O": -0.02}}, "ground_state": {"method": "r²SCAN", "program": "dft", "energy_above_hull_meV_per_atom": 8, "magnetic_order": "none"}, "notes_on_the_results": {"notes": ["The values leave out spin–orbit coupling, which takes the crystal's gap from 2.79 to 2.63 eV, and can move both band edges.", "The remaining notes are on the crystal's structure and ground state.", "The crystal lies 8 meV per atom above another structure of this formula, one from the Materials Project in space group I4_1/a.", "Without spin–orbit coupling, a wide gap in r²SCAN of an oxide of Bi is typically within about 10% of the measured edge of absorption."]}, "run_times": {"this_property": ["The learned potential PET-OMat, first guess at the structure, which DFT may not use (24 atoms): 7 s on 4 vCPUs (AMD EPYC).", "The learned potential PET-OMat, screening and relaxations of candidate slabs, 3 runs (at most 128 atoms): from 2.6 min (1 face) to 9.4 min (13 faces) on 16 vCPUs (AMD EPYC), summing to 16 min.", "r²SCAN relaxation in a fixed cell (24 atoms, 16 k-points, cell with vacuum, 5 steps): 35 s on 4 vCPUs (Intel Xeon 6975P-C).", "r²SCAN relaxation in a fixed cell, 5 runs (cell with vacuum): from 30 s (48 atoms, 16 k-points, 6 steps) to 3.3 min (120 atoms, 8 k-points, 9 steps) on 16 vCPUs (AMD EPYC), summing to 7.4 min.", "r²SCAN single point, 5 runs (24 atoms): from 14 s (9 k-points, cell with vacuum) to 22 s (16 k-points, cell with vacuum) on 4 vCPUs (AMD EPYC), summing to 85 s.", "r²SCAN single point, 7 runs (cell with vacuum): from 13 s (72 atoms, 3 k-points) to 1.8 min (120 atoms, 8 k-points) on 16 vCPUs (AMD EPYC), summing to 3.8 min.", "r²SCAN single point with band energies, 3 runs (cell with vacuum): from 35 s (48 atoms, 16 k-points, bands at 28 k-points) to 4.1 min (120 atoms, 8 k-points, bands at 18 k-points) on 16 vCPUs (AMD EPYC), summing to 5.5 min.", "r²SCAN single point with band energies, 2 runs (24 atoms, bands at 1 k-point): 15 s (24 k-points) and 16 s (36 k-points) on 4 vCPUs (AMD EPYC).", "HSE06 single point with band energies (24 atoms, 36 k-points, bands at 6 k-points): 46 s on 16 vCPUs (AMD EPYC).", "HSE06 single point (24 atoms, 9 k-points, cell with vacuum): 92 s on 16 vCPUs (AMD EPYC).", "HSE06 single point, 2 runs (cell with vacuum): 76 s (48 atoms, 6 k-points) and 1.8 min (72 atoms, 3 k-points) on 16 vCPUs (AMD EPYC).", "Together these used 10 vCPU-hours.", "These runs were for 3 cuts of its faces together."]}}